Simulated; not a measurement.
{"material": "amorphous SiO₂/largely crystalline HfO₂ with an oxide layer of 75% Mg and 25% Ca", "family": "dipole layers between amorphous silica and largely crystalline hafnia", "design": {"dopant": "Mg", "codopant": "Ca", "share": 25}, "added_cations_1e14_per_cm2": {"Ca": 1.81, "Mg": 5.44}, "method": "Learned potentials made this structure. NEP89 quenched the two films, and PET-MAD relaxed them, and then, with every mass set to 25 u, melted the middle of the stack at 5000 K, held it at 3200 K for 4.5 ps, cooled it to 1400 K in 9 ps and then to 100 K, and relaxed it. r²SCAN at 500 eV (PAW, Γ point, dipole correction) then relaxed it for up to 12 steps, towards 0.12 eV/Å. Atoms tagged 0 stayed where the potentials put them, and those tagged 2 moved as one body. The undoped stacks' and crystalline oxides' values were calculated beforehand in the DFT code, with the same PAW files. A threshold shift is the vacuum step of a blank, which is the same stack with a layer of HfO₂, less this stack's.", "check_against_measurements": "This method missed its check: for six elements, differences between mean shifts were 0.32 V off, where 0.25 was allowed and predicting no change gives 0.44. That supports a large change's direction, and not its size. The other quantities are unchecked. No measured shift was compared for Ca.", "limits": "There is no silicon channel, gate metal or fixed charge, and the layer was put at the interface by hand. The potentials have no explicit long-range electrostatics. PET-MAD's energies favour large dipoles more than r²SCAN's do, so it probably exaggerates differences between layers. The slab's free faces can set its gap. The melt's height is fixed by an assumed volume for each oxide, which the added thickness mostly repeats.", "note": "This is one small glass. Its step scatters from glass to glass by 0.6 to 1.2 V, depending on the layer, so only the mean of many is a prediction. A state's shares are as the DFT code divides it among the atoms, and another division would give other shares.", "zero_of_the_shifts": "The blank only adds HfO₂ to HfO₂, which should shift nothing, yet its vacuum step lies 0.26 ± 0.05 V from that of the stack with no layer, for an unknown cause. So the zero of these shifts is unsure by about that much, and those from the blank were mostly more negative than the measured ones.", "threshold_shift_of_all_cells_V": {"mean": -0.391, "standard_error": 0.074, "cells": 128, "mean_from_the_stack_with_no_layer": -0.126}, "r2SCAN": {"vacuum_step_hafnia_less_silica_eV": -0.957, "slab_gap_eV": 4.593, "highest_filled_state_shares": {"O": 0.95, "Si": 0.0, "Hf": 0.05, "Mg": 0.0, "Ca": 0.0}, "lowest_empty_state_shares": {"O": 0.4, "Si": 0.0, "Hf": 0.59, "Mg": 0.0, "Ca": 0.0}, "threshold_shift_V": 0.409, "largest_force_left_eV_per_angstrom": 0.102, "dopants": {"Ca": {"effective_coordination_number": 4.3, "oxygen_bond_angstrom": 2.345, "share_of_its_oxygens_on_Si": 0.6, "share_of_its_oxygens_on_Hf": 0.5}, "Mg": {"effective_coordination_number": 3.97, "oxygen_bond_angstrom": 1.996, "share_of_its_oxygens_on_Si": 0.41, "share_of_its_oxygens_on_Hf": 0.68}}, "Si_O_Si_bridges": 42, "oxygens_on_one_Si": 12, "O_O_bonds": 0}, "structure_from_the_learned_potentials": {"cell_angstrom": [10.5, 10.5, 28.0], "elements": "O O Si Si O O O O O Si O O O Si Si Si O O Si O Si O O Si O Si O Si O O O O O O O Si Si O Si O Si Si Si O O O Si Si O Si O O O O Si O O Si O O O O O O Si O O O O O Si O Hf O O O O Hf Hf Hf O O O O O Hf O Hf O Hf O O O O Hf Hf O O Hf O O O Hf Hf Hf O O O O Hf O O Hf O O Hf Hf O O O O O O O O Hf O Hf O O O O Hf O O O Hf Hf O Hf O O Hf O Mg Mg Ca O O O Mg O Ca O Mg Mg O O Mg O", "tags": "0101110001010011111010110011101101100000001000010100000110111011010100112212122211112121211122221212111212221122211211221221111211121221222112121111111111111111", "positions_angstrom": [[4.548, 9.423, 6.206], [9.748, 3.432, 9.363], [1.286, 8.733, 8.815], [0.279, 2.138, 9.768], [2.837, 3.187, 12.653], [3.792, 1.709, 10.801], [8.358, 1.677, 8.376], [8.595, 7.397, 7.67], [8.01, 4.345, 7.481], [4.394, 5.422, 9.97], [7.079, 8.586, 5.717], [9.793, 5.986, 14.206], [4.397, 6.359, 8.593], [4.321, 5.8, 7.096], [5.63, 6.334, 12.571], [3.212, 1.62, 12.308], [9.061, 8.936, 9.897], [6.73, 5.156, 12.982], [8.681, 5.687, 15.34], [0.946, 1.65, 8.358], [9.337, 7.434, 9.182], [2.76, 8.645, 8.128], [5.996, 1.443, 9.623], [0.762, 5.158, 14.158], [8.089, 6.135, 5.49], [7.242, 4.876, 6.137], [8.104, 10.236, 12.075], [4.617, 2.321, 9.58], [4.245, 1.161, 13.429], [6.336, 0.711, 5.234], [5.365, 6.211, 10.967], [2.918, 5.128, 10.66], [6.229, 2.314, 7.274], [4.309, 5.894, 13.369], [7.689, 6.951, 15.35], [0.662, 1.818, 6.748], [0.393, 9.435, 6.14], [3.767, 2.085, 8.208], [6.037, 2.273, 5.676], [2.039, 2.406, 6.172], [8.977, 3.139, 7.945], [6.831, 1.205, 8.274], [1.571, 9.581, 11.812], [0.237, 0.528, 5.841], [6.647, 10.227, 7.653], [4.456, 2.57, 5.535], [3.451, 2.866, 6.791], [9.351, 10.031, 11.084], [1.895, 8.942, 5.699], [2.054, 4.141, 11.615], [9.952, 2.892, 6.663], [6.951, 3.549, 5.165], [3.434, 4.455, 7.073], [9.718, 8.455, 5.547], [8.378, 7.651, 6.082], [4.963, 3.909, 9.688], [1.216, 3.068, 10.699], [3.227, 8.516, 6.554], [10.455, 9.359, 12.127], [0.955, 5.017, 12.474], [1.93, 0.628, 12.252], [3.613, 6.975, 6.226], [6.604, 2.52, 13.825], [6.209, 7.747, 13.037], [6.135, 9.835, 6.156], [8.906, 6.274, 10.182], [0.512, 7.299, 8.992], [7.962, 4.239, 15.046], [0.296, 9.447, 7.754], [5.799, 5.492, 6.53], [7.496, 3.822, 13.459], [1.563, 9.549, 10.17], [1.503, 0.17, 21.306], [5.338, 8.924, 20.827], [6.214, 8.772, 17.057], [0.135, 0.173, 22.779], [9.151, 2.223, 16.958], [9.34, 1.919, 22.406], [1.502, 7.17, 21.305], [9.34, 8.918, 22.409], [4.005, 3.277, 15.855], [3.988, 0.393, 18.79], [3.451, 8.55, 18.014], [9.288, 0.281, 18.523], [5.383, 7.173, 22.785], [10.451, 5.504, 18.712], [8.195, 0.169, 22.834], [2.407, 7.13, 16.893], [2.615, 1.92, 21.022], [5.218, 9.075, 18.778], [3.714, 5.652, 17.45], [3.994, 3.36, 18.667], [0.136, 7.172, 22.779], [8.195, 3.67, 22.833], [4.088, 8.918, 22.41], [6.752, 7.17, 21.311], [6.54, 5.373, 17.27], [0.088, 5.425, 20.822], [8.103, 0.3, 16.635], [7.863, 1.92, 21.022], [2.477, 8.526, 12.509], [9.094, 5.467, 16.908], [7.777, 3.721, 17.518], [1.503, 3.67, 21.305], [2.512, 10.422, 17.507], [8.194, 7.169, 22.836], [5.384, 0.172, 22.783], [7.864, 5.421, 21.022], [1.135, 8.934, 17.014], [2.607, 3.808, 17.346], [7.866, 8.919, 21.023], [5.384, 3.672, 22.785], [4.087, 5.419, 22.411], [1.296, 3.659, 19.106], [9.13, 7.164, 18.848], [4.088, 1.918, 22.412], [5.349, 1.891, 18.767], [1.201, 7.185, 19.084], [0.088, 8.924, 20.822], [5.337, 5.424, 20.828], [3.799, 7.708, 15.505], [0.135, 3.671, 22.777], [2.942, 3.67, 22.833], [3.948, 0.262, 16.064], [6.494, 2.027, 16.985], [10.448, 1.969, 18.663], [1.239, 5.372, 17.188], [6.752, 0.169, 21.311], [6.514, 0.166, 19.165], [8.701, 3.517, 12.475], [6.596, 3.555, 19.176], [2.943, 0.169, 22.834], [7.569, 7.265, 17.494], [0.088, 1.924, 20.82], [2.616, 8.92, 21.019], [9.248, 3.768, 18.901], [9.339, 5.42, 22.407], [6.751, 3.67, 21.311], [5.336, 1.925, 20.827], [5.06, 1.695, 15.14], [9.149, 0.634, 14.986], [2.942, 7.169, 22.832], [10.278, 8.93, 18.594], [2.615, 5.42, 21.02], [7.714, 0.868, 13.587], [10.473, 2.075, 15.466], [8.287, 8.207, 13.357], [0.656, 3.744, 14.87], [9.987, 0.96, 10.528], [1.233, 0.146, 19.147], [5.18, 5.216, 18.812], [6.546, 0.09, 15.081], [4.979, 5.491, 15.5], [1.794, 6.216, 14.811], [5.13, 9.159, 15.445], [3.027, 7.269, 13.737], [1.415, 1.83, 17.075], [6.292, 7.279, 19.153], [9.399, 4.666, 11.06], [8.819, 8.899, 17.015]]}, "structure_after_r2SCAN": {"cell_angstrom": [10.5, 10.5, 28.0], "elements": "O O Si Si O O O O O Si O O O Si Si Si O O Si O Si O O Si O Si O Si O O O O O O O Si Si O Si O Si Si Si O O O Si Si O Si O O O O Si O O Si O O O O O O Si O O O O O Si O Hf O O O O Hf Hf Hf O O O O O Hf O Hf O Hf O O O O Hf Hf O O Hf O O O Hf Hf Hf O O O O Hf O O Hf O O Hf Hf O O O O O O O O Hf O Hf O O O O Hf O O O Hf Hf O Hf O O Hf O Mg Mg Ca O O O Mg O Ca O Mg Mg O O Mg O", "tags": "0101110001010011111010110011101101100000001000010100000110111011010100112212122211112121211122221212111212221122211211221221111211121221222112121111111111111111", "positions_angstrom": [[4.548, 9.423, 6.206], [9.765, 3.46, 9.341], [1.286, 8.733, 8.815], [0.299, 2.173, 9.752], [2.854, 3.198, 12.617], [3.755, 1.734, 10.742], [8.358, 1.677, 8.376], [8.595, 7.397, 7.67], [8.01, 4.345, 7.481], [4.469, 5.416, 9.938], [7.079, 8.586, 5.717], [9.846, 6.048, 14.008], [4.397, 6.359, 8.593], [4.321, 5.8, 7.096], [5.71, 6.391, 12.457], [3.225, 1.634, 12.258], [9.099, 8.988, 9.828], [6.882, 5.28, 12.854], [8.744, 5.755, 15.151], [0.946, 1.65, 8.358], [9.34, 7.465, 9.171], [2.76, 8.645, 8.128], [6.001, 1.437, 9.623], [0.826, 5.256, 14.001], [8.089, 6.135, 5.49], [7.242, 4.876, 6.137], [8.098, 10.252, 11.956], [4.636, 2.327, 9.559], [4.321, 1.151, 13.295], [6.336, 0.711, 5.234], [5.479, 6.238, 10.859], [3.005, 5.131, 10.624], [6.229, 2.314, 7.274], [4.389, 5.89, 13.215], [7.754, 7.016, 15.148], [0.662, 1.818, 6.748], [0.393, 9.435, 6.14], [3.767, 2.085, 8.208], [6.037, 2.273, 5.676], [2.039, 2.406, 6.172], [8.977, 3.139, 7.945], [6.831, 1.205, 8.274], [1.573, 9.628, 11.769], [0.237, 0.528, 5.841], [6.647, 10.227, 7.653], [4.456, 2.57, 5.535], [3.451, 2.866, 6.791], [9.379, 10.073, 11.018], [1.895, 8.942, 5.699], [2.115, 4.154, 11.552], [9.952, 2.892, 6.663], [6.951, 3.549, 5.165], [3.434, 4.455, 7.073], [9.718, 8.455, 5.547], [8.378, 7.651, 6.082], [5.032, 3.903, 9.657], [1.266, 3.107, 10.631], [3.227, 8.516, 6.554], [10.459, 9.39, 12.081], [1.0, 5.077, 12.325], [1.921, 0.667, 12.245], [3.613, 6.975, 6.226], [6.647, 2.618, 13.616], [6.188, 7.834, 12.95], [6.135, 9.835, 6.156], [8.896, 6.356, 10.223], [0.512, 7.299, 8.992], [8.046, 4.29, 14.888], [0.296, 9.447, 7.754], [5.799, 5.492, 6.53], [7.581, 3.896, 13.301], [1.545, 9.607, 10.131], [1.601, 0.275, 21.061], [5.436, 9.03, 20.582], [6.311, 8.861, 16.818], [0.233, 0.279, 22.534], [9.254, 2.316, 16.747], [9.438, 2.025, 22.162], [1.6, 7.276, 21.06], [9.438, 9.024, 22.164], [4.104, 3.369, 15.639], [4.085, 0.49, 18.58], [3.546, 8.653, 17.808], [9.395, 0.375, 18.29], [5.481, 7.278, 22.54], [10.542, 5.606, 18.482], [8.293, 0.275, 22.59], [2.499, 7.233, 16.702], [2.713, 2.025, 20.778], [5.321, 9.19, 18.536], [3.802, 5.745, 17.236], [4.086, 3.446, 18.414], [0.234, 7.278, 22.535], [8.293, 3.776, 22.588], [4.185, 9.024, 22.165], [6.85, 7.276, 21.066], [6.645, 5.468, 17.068], [0.186, 5.531, 20.577], [8.205, 0.395, 16.421], [7.961, 2.026, 20.778], [2.521, 8.574, 12.397], [9.193, 5.568, 16.702], [7.88, 3.809, 17.304], [1.6, 3.776, 21.061], [2.619, 10.513, 17.289], [8.292, 7.275, 22.591], [5.481, 0.277, 22.539], [7.962, 5.526, 20.777], [1.24, 9.043, 16.773], [2.686, 3.901, 17.112], [7.964, 9.025, 20.778], [5.482, 3.777, 22.54], [4.185, 5.525, 22.166], [1.397, 3.755, 18.866], [9.236, 7.273, 18.623], [4.186, 2.024, 22.167], [5.438, 1.987, 18.536], [1.31, 7.293, 18.837], [0.186, 9.03, 20.578], [5.435, 5.53, 20.583], [3.91, 7.78, 15.315], [0.233, 3.777, 22.533], [3.04, 3.776, 22.588], [4.083, 0.343, 15.885], [6.585, 2.13, 16.752], [10.554, 2.069, 18.43], [1.329, 5.472, 16.964], [6.85, 0.274, 21.067], [6.625, 0.273, 18.909], [8.79, 3.551, 12.34], [6.688, 3.646, 18.946], [3.041, 0.275, 22.589], [7.666, 7.373, 17.285], [0.186, 2.03, 20.576], [2.714, 9.026, 20.774], [9.35, 3.87, 18.684], [9.437, 5.525, 22.163], [6.849, 3.776, 21.066], [5.434, 2.031, 20.582], [5.163, 1.787, 14.968], [9.253, 0.737, 14.774], [3.04, 7.275, 22.588], [10.385, 9.031, 18.352], [2.713, 5.526, 20.776], [7.802, 0.967, 13.402], [10.582, 2.154, 15.254], [8.316, 8.236, 13.188], [0.754, 3.849, 14.721], [10.009, 1.014, 10.527], [1.332, 0.251, 18.91], [5.27, 5.297, 18.58], [6.658, 0.184, 14.88], [5.088, 5.596, 15.345], [1.85, 6.331, 14.619], [5.241, 9.232, 15.184], [3.146, 7.314, 13.572], [1.528, 1.926, 16.839], [6.396, 7.39, 18.921], [9.523, 4.749, 11.008], [8.924, 8.995, 16.776]]}, "run_times": ["melt and quench of 2 cells with the learned potential PET-MAD, 64 runs (160 atoms): 2,763 to 6,867 s each on 4 vCPUs (AMD EPYC).", "r²SCAN relaxation, 128 runs (160 atoms): 96 to 1,149 s each on 16 vCPUs (AMD EPYC, Intel Xeon).", "HSE06 single point, 4 runs (160 atoms): 396 to 776 s each on 16 vCPUs (AMD EPYC, Intel Xeon)."]}